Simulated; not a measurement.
{"formula": "BaRu2Si2", "space_group": "I4/mmm", "property": "plasma frequency and Fermi velocity", "method": {"name": "r²SCAN", "program": "The DFT code and BoltzTraP2 26.3.1", "known_error": "In our tests on 28 metals, its plasma frequencies missed the measured ones by 13% in the median and were mostly too high, most of all in the magnets Fe and FeSn, at 1.7 and 2.6 times the measured."}, "notes": ["BoltzTraP2 interpolated the bands from 180 irreducible k-points. The sums over the Fermi surface are at 300 K, without spin–orbit coupling. The plasma frequency is Drude's, unscreened. All electrons are taken to have one mean free path λ, which isn't calculated. Correlations that make electrons heavier are left out."], "values": {"plasma_frequency_eV": 2.97, "rms_fermi_velocity_1e5_m_per_s": 4.72, "resistivity_times_mean_free_path_1e-16_ohm_m2": 27.7, "lowest_plasma_frequency_eV": 2.49, "highest_plasma_frequency_eV": 3.19, "resistivity_times_mean_free_path_along_best_axis_1e-16_ohm_m2": 24.4, "resistivity_times_mean_free_path_along_worst_axis_1e-16_ohm_m2": 37.6}, "structure": {"cell": {"a": 4.281, "c": 11.293}, "sites": [["Ba", "2a", 0, 0, 0], ["Ru", "4d", 0, 0.5, 0.25], ["Si", "4e", 0, 0, 0.335]], "relaxed_in": "r²SCAN", "starting_structure": "a calculated one, made by putting other elements into a structure from the Materials Project or the Crystallography Open Database and relaxing it with the learned potential PET-OMat"}, "ground_state": {"method": "r²SCAN", "program": "dft", "energy_above_hull_meV_per_atom": 33, "magnetic_order": "none"}, "notes_on_the_results": {"notes": ["The plasma frequency is 3.19 eV in the ab plane and 2.49 along c, with a root mean square of 2.97. On their own k-mesh, these sums have 0.31 states per eV and atom at the Fermi level.", "The resistivity times λ is 24.4 × 10⁻¹⁶ Ω m² in the ab plane and 37.6 along c, with a harmonic mean of 27.7.", "The remaining notes are on the crystal's structure and ground state.", "The crystal lies 33 meV per atom above another structure of this formula, one built by analogy with a form of BaRu₂Ge₂, in space group Fddd."]}, "run_times": {"this_property": ["r²SCAN single point with band energies, 3 runs (5 atoms, 512 k-points): from 13 s (bands at 87 k-points) to 25 s (bands at 320 k-points) on 4 vCPUs (Intel Xeon), summing to 56 s.", "BoltzTraP2, band interpolation and Boltzmann transport, 2 runs (5 atoms, 4 bands): 4 s (87 irreducible k-points) and 4 s (180 irreducible k-points) on 4 vCPUs (Intel Xeon).", "Together these used 4.3 vCPU-minutes."]}}